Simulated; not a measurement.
{"formula": "SrCu2TiS4", "space_group": "I222", "property": "relaxed structure and formation energy", "method": {"name": "r²SCAN", "program": "dft", "known_error": "On compounds other than oxides and halides in our tests, it missed measured formation enthalpies by 0.06 eV per atom and volumes by 1.6% on average. Its competing phases and elements may have used any of our builds. Put on one zero, their energies agreed within 0.13 meV per atom in nine of ten, but about one magnetic run in fifty ended in another state."}, "notes": ["A learned potential took the relaxation's first steps, and DFT finished it. No distortion of lower symmetry was looked for, except any that an order of spins or orbitals brings, so the crystal may be unstable against one.", "The hull is built from a list of measured and predicted phases of these elements, in the same method. Most of those were relaxed by a learned potential and then loosely by DFT, which in a few left the potential's cell as it was.", "In our tests the cohesive energies of 22 transition metals missed by 0.4 eV per atom on average, and a compound carries its elements' errors in proportion.", "Our list of phases has no other structure of this formula, so none was compared.", "r²SCAN puts Cu's and Ag's filled d levels too high, so such a compound's gap is typically 0.6 to 1.1 eV too narrow, and can close."], "caution": "Some of these results are doubtful; see the notes after them.", "structure": {"cell": {"a": 6.069, "b": 7.102, "c": 7.888}, "sites": [["Sr", "2a", 0, 0, 0], ["Cu", "4j", 0, 0.5, 0.1592], ["Ti", "2c", 0, 0, 0.5], ["S", "8k", 0.2113, 0.1852, 0.3281]], "relaxed_in": "r²SCAN", "before_relaxation": {"source": "a calculated one from the Alexandria database", "space_group": "I222", "cell": {"a": 6.065, "b": 7.168, "c": 7.938}, "sites": [["Sr", "2a", 0, 0, 0], ["Cu", "4j", 0, 0.5, 0.1601], ["Ti", "2c", 0, 0, 0.5], ["S", "8k", 0.2102, 0.1854, 0.3275]]}}, "values": {"formation_energy_eV_per_atom": -1.229, "energy_above_hull_meV_per_atom": 81, "cohesive_energy_eV_per_atom": 4.49, "band_gap_eV": 0.52, "gap_is_direct": true, "least_direct_gap_eV": 0.52, "density_g_per_cm3": 3.82, "volume_Å3_per_atom": 21.25, "magnetic_order": "none", "dimensions_of_bonding": 3, "is_polar": false, "nearest_neighbours_Å": {"Cu–S": 2.19, "Ti–S": 2.28, "Sr–S": 3.15}, "neighbours": {"Sr": "8 S (4 at 3.15 and 4 at 3.17 Å)", "Cu": "4 S (2 at 2.19 and 2 at 2.90 Å, the nearest two 175° apart) and 1 Cu at 2.51 Å [CuS₄, with angles of 83, 95, 125 and 175°; 2 more S at 3.41 Å]", "Ti": "4 S at 2.28 Å [TiS₄ tetrahedron]", "S": "2 Cu at 2.19 and 2.90 Å, 1 Ti at 2.28 Å and 2 Sr at 3.15 and 3.17 Å"}, "shortest_distances_of_other_pairs_Å": {"Cu–Ti": 3.28, "Sr–Cu": 3.77, "Sr–Ti": 3.94}, "lowest_mixture_of_other_formulas": [{"formula": "Cu4TiS4", "space_group": "I-42m", "share_of_atoms": 0.375, "formation_energy_eV_per_atom": -0.729, "structure_is_from": "the Materials Project"}, {"formula": "CuTi2S4", "space_group": "Fd-3m", "share_of_atoms": 0.292, "formation_energy_eV_per_atom": -1.359, "structure_is_from": "the Materials Project"}, {"formula": "SrS", "space_group": "Fm-3m", "share_of_atoms": 0.25, "formation_energy_eV_per_atom": -2.464, "structure_is_from": "the Materials Project"}, {"formula": "CuS", "space_group": "R-3m", "share_of_atoms": 0.083, "formation_energy_eV_per_atom": -0.293, "structure_is_from": "our own calculations"}], "energy_above_that_mixture_meV_per_atom": 81}, "notes_on_the_results": {"notes": ["With a gap as narrow as this crystal's, r²SCAN can put the wrong valley lowest, as it does in Ge.", "Through its 8 S, Sr shares edges with 8 Cu and 2 Ti, and corners with 8 Sr and 4 Ti. Through its 4 S, Cu shares edges with 4 Sr, and corners with 4 Cu (Cu–S–Cu 147°) and 4 Ti. Through its 4 S, Ti shares edges with 2 Sr, and corners with 4 Sr and 8 Cu.", "The formation energy is relative to fcc Sr (ferromagnetic in r²SCAN, unlike the real metal; the moments lower that metal by about 8 meV per Sr atom), fcc Cu, ω-Ti (lower in r²SCAN than its usual form) and orthorhombic S₈.", "The CuS in the mixture lies 8 meV per atom below a measured form, which is in space group P6_3/mmc (COD 9009723).", "No moments survive from a start with parallel spins.", "The band gap is direct, at the zone-boundary point k = (0, 0, 1). Here k is in the reciprocal axes of the conventional cell."]}, "run_times": {"relaxation_and_ground_state": ["The learned potential PET-MAD, first guess at the structure, which DFT may not use (8 atoms): 11 s on 4 vCPUs (Intel Xeon).", "r²SCAN single point, 2 runs (8 atoms): 15 s (4×4×4 k-mesh, spin-polarised) and 17 s (6×6×6 k-mesh) on 4 vCPUs (AMD EPYC).", "r²SCAN relaxation (8 atoms, 5×5×5 k-mesh, 5 steps): 19 s on 4 vCPUs (AMD EPYC).", "r²SCAN single point with band energies, 2 runs (8 atoms, 5×5×5 k-mesh): 9 s (bands at 4 k-points) and 26 s (bands at 131 k-points) on 4 vCPUs (AMD EPYC).", "Together these used 6.5 vCPU-minutes."]}}